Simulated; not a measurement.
{"formula": "BaGa(PO4)2", "space_group": "C2/m", "property": "relaxed structure and formation energy", "method": {"name": "r²SCAN", "program": "dft", "known_error": "On oxides and halides in our tests, it missed measured formation enthalpies by 0.07 eV per atom and volumes by 1% on average. Its competing phases and elements may have used any of our builds. Put on one zero, their energies agreed within 0.13 meV per atom in nine of ten, but about one magnetic run in fifty ended in another state."}, "notes": ["A learned potential took the relaxation's first steps, and DFT finished it. No distortion of lower symmetry was looked for, except any that an order of spins or orbitals brings, so the crystal may be unstable against one.", "The hull is built from a list of measured and predicted phases of these elements, in the same method. Most of those were relaxed by a learned potential and then loosely by DFT, which in a few left the potential's cell as it was.", "The states at the Fermi level are averaged over about 0.1 eV.", "A label such as O1 counts that element's sites, in the structure's order.", "The formation energy is relative to bcc Ba, α-Ga, black P (measured enthalpies usually start from red P or else from white P, which lies higher) and O₂ molecules.", "Our list of phases has no other structure of this formula, so none was compared.", "r²SCAN can give a metal moments that are too large, or that the real one lacks, and can choose the wrong order."], "caution": "Some of these results are doubtful; see the notes after them.", "values": {"formation_energy_eV_per_atom": -2.458, "energy_above_hull_meV_per_atom": 83, "cohesive_energy_eV_per_atom": 5.32, "band_gap_eV": 0.0, "states_at_fermi_level_per_eV_per_atom": 0.29, "unenhanced_sommerfeld_coefficient_mJ_per_K2_per_mol_of_atoms": 0.69, "density_g_per_cm3": 4.08, "volume_Å3_per_atom": 13.47, "magnetic_order": "ferromagnetic", "kind_of_order_is_decided_in_this_method": false, "net_moment_μB_per_formula_unit": 1.0, "dimensions_of_bonding": 3, "is_polar": false, "nearest_neighbours_Å": {"P–O": 1.52, "Ga–O": 1.94, "Ba–O": 2.77}, "neighbours": {"Ba": "10 O (2 at 2.77, 4 at 2.79 and 4 at 3.09 Å)", "Ga": "6 O (2 at 1.94 and 4 at 1.96 Å) [GaO₆ octahedron, angles 85 to 95°]", "P": "4 O (1 at 1.52 and 3 at 1.54 Å)", "O1": "1 P at 1.54 Å and 1 Ga at 1.94 Å (P–O–Ga 142°)", "O2": "1 P at 1.52 Å and 3 Ba (1 at 2.77 and 2 at 3.09 Å)", "O3": "1 P at 1.54 Å, 1 Ga at 1.96 Å (P–O–Ga 134°) and 1 Ba at 2.79 Å"}, "shortest_distances_of_other_pairs_Å": {"Ba–Ga": 3.89}, "lowest_mixture_of_other_formulas": [{"formula": "GaPO4", "space_group": "P3_121", "share_of_atoms": 0.5, "formation_energy_eV_per_atom": -2.312, "structure_is_from": "the Materials Project"}, {"formula": "Ba2P2O7", "space_group": "Pnma", "share_of_atoms": 0.458, "formation_energy_eV_per_atom": -3.018, "structure_is_from": "the Materials Project"}, {"formula": "O2", "space_group": "C2/m", "share_of_atoms": 0.042, "formation_energy_eV_per_atom": -0.028, "structure_is_from": "the Materials Project"}], "energy_above_that_mixture_meV_per_atom": 83}, "structure": {"cell": {"a": 8.073, "b": 5.167, "c": 7.777, "beta": 94.58}, "sites": [["Ba", "2a", 0, 0, 0], ["Ga", "2c", 0, 0, 0.5], ["P", "4i", 0.3749, 0, 0.7008], ["O", "4i", 0.2397, 0, 0.5498], ["O", "4i", 0.3142, 0, 0.881], ["O", "8j", 0.0171, 0.2563, 0.3168]], "relaxed_in": "r²SCAN", "before_relaxation": {"source": "a calculated one from the Alexandria database", "space_group": "C2/m", "cell": {"a": 8.305, "b": 5.214, "c": 7.894, "beta": 93.63}, "sites": [["Ba", "2a", 0, 0, 0], ["Ga", "2c", 0, 0, 0.5], ["P", "4i", 0.3653, 0, 0.7025], ["O", "4i", 0.2303, 0, 0.5611], ["O", "4i", 0.3116, 0, 0.8856], ["O", "8j", 0.0271, 0.2572, 0.3163]]}}, "notes_on_the_results": {"notes": ["Through its 10 O, Ba shares edges with 6 Ba, 2 Ga and 4 P, and corners with 2 P. Through its 6 O, Ga shares edges with 2 Ba, and corners with 6 P. Through its 4 O, P shares edges with 2 Ba, and corners with 1 Ba and 3 Ga.", "The magnetic order is undecided, since the lowest states are too close to rank with confidence.", "Its Fermi level lies about 0.4 eV below a gap of about 5.5 eV, with 1 hole between them for every 12 atoms. The crystal's carriers and moments are those of holes in its anions' p bands. A functional without exact exchange spreads such holes too far, and so can a hybrid on the same symmetric structure. A real crystal would probably trap them, on single anions or in bonds between two, and not be a magnetic metal."]}, "run_times": {"relaxation_and_ground_state": ["The learned potential PET-MAD, first guess at the structure, which DFT may not use (12 atoms): 13 s on 4 vCPUs (AMD EPYC).", "r²SCAN single point, 6 runs (12 atoms): from 11 s (108 k-points, light settings) to 40 s (108 k-points, spin-polarised, light settings) on 4 vCPUs (AMD EPYC), summing to 1.8 min.", "r²SCAN single point, 12 runs: from 9 s (24 atoms, 64 k-points, spin-polarised, light settings) to 40 s (24 atoms, 288 k-points, spin-polarised) on 16 vCPUs (AMD EPYC), summing to 3.0 min.", "r²SCAN relaxation, 2 runs (12 atoms, 256 k-points, 7 steps): 14 s and 23 s (spin-polarised) on 16 vCPUs (AMD EPYC).", "r²SCAN single point with band energies, 2 runs (12 atoms, 576 k-points, spin-polarised): 20 s (bands at 20 k-points) and 26 s (bands at 368 k-points) on 16 vCPUs (AMD EPYC).", "Together these used 78 vCPU-minutes."]}}